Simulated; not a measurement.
{"formula": "Y3Au2Al7", "space_group": "Cmmm", "property": "Mössbauer parameters", "of": {"nucleus": "197Au"}, "method": {"name": "r²SCAN", "program": "dft", "known_error": "Those of linear gold(I) were 11 to 38% too small, and those of square-planar gold(III) up to 1.9 mm/s off, most of all where the measured one is near zero."}, "notes": ["Spin–orbit coupling is left out, which can move the gradients at and beside Au. In our tests it moved some heavy elements' by next to nothing, and Bi's in Bi₂Se₃ by over half.", "The line was fitted to shifts from −1.47 to +2.45 mm/s, so one outside that range may be further off."], "values": {"sites": {"Au": {"isomer_shift_mm_per_s": null, "quadrupole_splitting_mm_per_s": 0.34, "Vzz_1e21_V_per_m2": 2.95, "asymmetry": 0.67, "Vzz_axis": "along a"}}}, "structure": {"cell": {"a": 4.262, "b": 26.843, "c": 4.229}, "sites": [["Y", "2a", 0, 0, 0], ["Y", "4j", 0, 0.3164, 0.5], ["Au", "4i", 0, 0.1326, 0], ["Al", "2c", 0.5, 0, 0.5], ["Al", "4i", 0, 0.2248, 0], ["Al", "4i", 0, 0.4193, 0], ["Al", "4j", 0, 0.0806, 0.5]], "relaxed_in": "r²SCAN", "starting_structure": "a calculated one from the Alexandria database"}, "ground_state": {"method": "r²SCAN", "program": "dft", "energy_above_hull_meV_per_atom": 52, "magnetic_order": "none"}, "notes_on_the_results": {"notes": ["The parameters are for atoms at rest. Velocities are for the γ ray of 77.3 keV. The splitting has the sign of eQVzz, for the ground level's tabulated quadrupole moment Q of +547 mb (Stone, IAEA, INDC(NDS)-0833, 2021).", "At Au the isomer shift comes out as +5.02 mm/s.", "At Au, a coarser mesh of k-points changes the quadrupole splitting by 0.05 mm/s.", "By Löwdin's projections in the DFT code, Au's d orbitals hold 9.51 electrons, and dxy + dx²−y² − (dxz + dyz)/2 − dz² is 0.00, with z along the axis of Vzz. These counts move charge from anions to cations, so they compare only between sites with like neighbours, and to about 0.03 electron. A positive imbalance makes Vzz more positive, but uneven p orbitals, which aren't counted, often outweigh it.", "The isomer shift is against a source in Pt, from the density at the nucleus by a straight line that is fitted to the measured shifts of 12 sites. It misses those by nearly a fifth of their range, so the shift isn't given as a value.", "The remaining notes are on the crystal's structure and ground state.", "Another structure of this formula, one built by analogy with a form of Y₃Cu₂Al₇, in space group R-3m, lies 32 meV per atom below the crystal."]}, "run_times": {"this_property": ["r²SCAN single point with electric field gradients (12 atoms, 832 k-points): 96 s on 4 vCPUs (Intel Xeon).", "r²SCAN single point with electric field gradients on a coarser k-mesh as a check (12 atoms, 384 k-points): 29 s on 4 vCPUs (Intel Xeon).", "r²SCAN single point (12 atoms, 384 k-points): 14 s on 16 vCPUs (Intel Xeon).", "Together these used 12 vCPU-minutes."]}}